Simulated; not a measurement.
{"defect": "a vacancy of As", "place": "3.7 Å into the In₀.₅Ga₀.₅As from interface 1, the (001) interface of In₀.₅Ga₀.₅As under InP", "stack": "In₀.₅Ga₀.₅As on InP(001)", "series": ["the As vacancy in a stack of In₀.₅Ga₀.₅As on InP(001), by its depth at interface 1, the (001) interface of In₀.₅Ga₀.₅As under InP"], "model": "The clean cell has 192 atoms and is 11.8 × 11.8 Å in the plane. It repeats 19 Å of In₀.₅Ga₀.₅As and 16 Å of InP, with no vacuum. The cell is a coherent (001) superlattice of 19 Å of In₀.₅Ga₀.₅As and 16 Å of InP, with InP's r²SCAN lattice constant in the plane (a = 5.907 Å). The In₀.₅Ga₀.₅As is stretched by 0.3%. An alloy is ordered, so that each site's four neighbours have their sublattice's mean composition, and its band edges differ somewhat from a random one's. Both interfaces have In–As bonds. It was built from the ideal lattices, and r²SCAN relaxed its atoms and its period.", "method": "Plane-wave PAW DFT in our DFT code, with waves that fade out about a cutoff of 510 eV and end at 561, the one k-point (¼, ¼, ¼) and 0.01 eV of Gaussian smearing. The meta-GGA r²SCAN and the screened hybrid HSE06 each relaxed all the atoms, at a fixed lattice. The learned potential PET-MAD, which knows no charge, relaxed 70 starts near this site and proposed 22 forms. Rough neutral single points, and then the relaxed states' orbitals, suggested which charges could be stable with the Fermi level between about -0.2 and 1.2 eV on HSE06's scale below. No charge past ±4 was tried, nor past ±2 in a cell that differs from the clean one only by an O atom or an added H. r²SCAN relaxed the likeliest forms, and some that were built by rule, with the charge +3, +2, +1, 0, −1, −2, −3 or −4. In each charge that it held, it also relaxed any new form among the lowest two that another learned potential found from those forms and 32 or more distortions. That search had two rounds, whose starts and forms are counted together, repeats included. The second had more and other distortions, and handed up to twice as many forms to r²SCAN. HSE06 relaxed the lowest of them and further starts, with the charge +3, +2, +1, 0, −1, −2 or −3. Each charge's lowest state was then solved again, in every functional, with a free spin and a search for lower electronic states. A charge counts only if it stays at the defect. Its periodic images are removed by this study's own solution of Komsa and Pasquarello's model, with a Gaussian charge and a fitted dipole between layers of calculated permittivity, lined up at the far atoms. As a check, HSE06 relaxed each state again in a cell of twice the area, without that search. A layer's band edges are calculated apart, in the same functional on a k-mesh, and lined up by the potential at its inner atoms. They are the bulk material's, and lack a thin layer's confinement, though a monolayer's are those of the lone sheet. A crystal's have r²SCAN's shift from spin–orbit coupling, which nothing else has, and a glass's lie in the tails of its bands. No energy has vibrations or temperature.", "known_errors": "Against 10 measured levels of dangling bonds at Si and SiC under SiO₂, HSE06 was 0.58 eV off on average (28% of the gap). That failed our check, as it did no better between like cases than predicting no change. On Si its +1/0 levels were on average 0.31 eV too low (28%), and its 0/−1 levels 0.13 eV too high (12%). On SiC those of a C adatom over a second-layer C, which may not be the measured centre, were 2.01 eV too high (62%). Against 46 measured levels of main-group defects in bulk crystals, placed in the middle of such stacks' channels, HSE06 gave a value for 43, and was 0.13 eV off on average (7% of the gap). That missed our marks, but beat predicting no change between like cases. Against 24 measured levels of transition metals placed likewise, HSE06 was 0.18 eV off on average (13% of the gap). That passed our check. Against 7 measured valence offsets of heterojunctions, HSE06 was 0.12 eV off on average (23% of their size). That missed our marks, but beat predicting no change between like cases. HSE06's isotropic hyperfine couplings were a median of 22% from 9 measured ones. That missed our marks, but beat predicting no change between like cases. This stack's HSE06 barrier for holes from In₀.₅Ga₀.₅As into InP, as a mean over its interfaces, is 0.11 eV (33%) over the median of 3 laboratories' measurements. A 4×4 k-mesh moved r²SCAN's formation energies of seven defects by up to 0.03 eV (about 1%) in a stack on Si that is 12 Å wide, and a Si vacancy's by 0.18 eV (about 5%) in one of 11 Å. The search for forms had one round unless the method says two, and it can miss a lower one, above all in a glass. After one round, a harder search put some charge over 0.1 eV lower in r²SCAN in 18 of 70 random defects, by 0.55 eV on average (19% of those formation energies) and up to 1.3. After two, a third round did so in 8 of 50 others, by 0.47 eV on average (23% of those formation energies) and up to 1.0. A state with fewer than two unpaired electrons had our DFT code's light search for lower electronic states, and its standard one lowered none of 180 such states. In 139 defects, VASP's r²SCAN levels on the same structures differed by 0.02 eV on average (0.8% of the first layer's HSE06 gap).", "notes": ["In HSE06's charge −3 a neighbouring In has moved into the vacant site and left its own, which makes another defect. So a level between such a charge and another joins two different defects.", "A cell of twice the area moves HSE06's energy of charge −1 by +0.27 eV and −3 by +0.20 eV, so the values aren't converged to better than that.", "At a level outside the gap of In₀.₅Ga₀.₅As, one of the two charges would in time give its carrier to those bands. It stays at the defect here, since this thin cell's gap is wider or its own atoms hold it."], "conventions": "Edges, levels and orbitals count from each functional's own valence edge of In₀.₅Ga₀.₅As, where that layer comes nearest to the defect. A formation energy has the Fermi level there, and exchanges atoms with grey As. A solid element has its r²SCAN structure, with rVV10 for As, a dense k-mesh, and no spin unless it's Cr, Mn, Fe, Co or Ni. Atoms keep their numbers in the clean stack. The near atoms' places count from the defect's centre, with z across the layers. Each is at its periodic image nearest that, so a bond may cross the cell's edge. An IAO charge is an atom's charge in our DFT code's intrinsic atomic orbitals. A distortion includes any shift of whole layers against each other, which so small a cell can exaggerate.", "the_site_in_the_clean_stack_in_HSE06": {"atoms": [{"atom": "As88", "bonds_angstrom": ["Ga 2.484", "Ga 2.484", "In 2.625", "In 2.627"], "bond_angles_degrees": [105.0, 107.4, 109.6, 109.7, 110.9, 113.8], "iao_charge": -0.17}], "distances_between_its_neighbours_angstrom": [4.12, 4.16, 4.17, 4.18, 4.18, 4.21]}, "band_edges_eV": {"HSE06": {"In₀.₅Ga₀.₅As": {"valence": 0.0, "conduction": 0.51}, "InP": {"valence": -0.46, "conduction": 0.86}}, "HISS": {"In₀.₅Ga₀.₅As": {"valence": 0.0, "conduction": 0.83}, "InP": {"valence": -0.5, "conduction": 1.2}}, "TASK": {"In₀.₅Ga₀.₅As": {"valence": 0.0, "conduction": 0.82}, "InP": {"valence": -0.47, "conduction": 1.31}}, "r²SCAN": {"In₀.₅Ga₀.₅As": {"valence": 0.0, "conduction": 0.19}, "InP": {"valence": -0.42, "conduction": 0.58}}, "G₀W₀ from HSE06, in the bulk crystal, on HSE06's scale, with no like correction to the defect's levels": {"known_error": "G₀W₀'s edges aren't shown to be better than the hybrids'. It has no vertex terms or vibrations, its gap of Si is 1.41 eV, or 26% over the 1.12 measured at room temperature, and a start from r²SCAN made seven crystals' gaps 6 to 15% narrower.", "In₀.₅Ga₀.₅As": {"valence": -0.54, "conduction": 0.13}, "InP": {"valence": -1.03, "conduction": 0.44}}}, "lowest held charges as the Fermi level rises through the gap of In₀.₅Ga₀.₅As": {"HSE06": ["+1"], "HISS": ["+1"], "TASK": ["+1", "−1"], "r²SCAN": ["+1"]}, "charge_transition_levels": [{"charges": "+3/+2", "eV": {"HSE06": 0.05, "HISS": 0.23, "TASK": -0.22}, "against In₀.₅Ga₀.₅As": {"in the gap": ["HSE06", "HISS"], "under the valence edge": ["TASK"]}, "in_HSE06": {"both_charges_can_be_the_lowest": false, "mass_weighted_distortion_angstrom_root_u": 10.0, "from the edges of In₀.₅Ga₀.₅As, eV": {"over_valence": 0.05, "under_conduction": 0.46}, "from the edges of InP, eV": {"over_valence": 0.52, "under_conduction": 0.8}, "at the fixed atoms of charge +3": {"vertical_level_eV": 0.55, "relaxation_energy_eV": 0.5}, "eV in a cell of twice the area": 0.07}}, {"charges": "+3/+1", "eV": {"HSE06": -0.24, "HISS": -0.06, "TASK": -0.49, "r²SCAN": -0.48}, "against In₀.₅Ga₀.₅As": {"under the valence edge": ["HSE06", "HISS", "TASK", "r²SCAN"]}, "in_HSE06": {"both_charges_can_be_the_lowest": true, "mass_weighted_distortion_angstrom_root_u": 18.3, "note": "The two charges differ in their bonds, so the distortion and any relaxation energy include that rebonding, which may have a barrier.", "from the edges of In₀.₅Ga₀.₅As, eV": {"over_valence": -0.24, "under_conduction": 0.76}, "from the edges of InP, eV": {"over_valence": 0.22, "under_conduction": 1.1}, "eV in a cell of twice the area": -0.22}}, {"charges": "+2/+1", "eV": {"HSE06": -0.54, "HISS": -0.35, "TASK": -0.76}, "against In₀.₅Ga₀.₅As": {"under the valence edge": ["HSE06", "HISS", "TASK"]}, "in_HSE06": {"both_charges_can_be_the_lowest": false, "mass_weighted_distortion_angstrom_root_u": 8.3, "note": "The two charges differ in their bonds, so the distortion and any relaxation energy include that rebonding, which may have a barrier.", "from the edges of In₀.₅Ga₀.₅As, eV": {"over_valence": -0.54, "under_conduction": 1.05}, "from the edges of InP, eV": {"over_valence": -0.07, "under_conduction": 1.39}, "at the fixed atoms of charge +2": {"vertical_level_eV": 0.16, "relaxation_energy_eV": 0.7}, "eV in a cell of twice the area": -0.52}}, {"charges": "+1/0", "eV": {"HSE06": 0.79, "HISS": 1.0, "TASK": 0.69, "r²SCAN": 0.52}, "against In₀.₅Ga₀.₅As": {"over the conduction edge": ["HSE06", "HISS", "r²SCAN"], "in the gap": ["TASK"]}, "in_HSE06": {"both_charges_can_be_the_lowest": false, "mass_weighted_distortion_angstrom_root_u": 6.1, "from the edges of In₀.₅Ga₀.₅As, eV": {"over_valence": 0.79, "under_conduction": -0.27}, "from the edges of InP, eV": {"over_valence": 1.25, "under_conduction": 0.07}, "at the fixed atoms of charge +1": {"vertical_level_eV": 1.18, "relaxation_energy_eV": 0.4}, "at the fixed atoms of charge 0": {"vertical_level_eV": 0.38, "relaxation_energy_eV": 0.41}, "eV in a cell of twice the area": 0.87}}, {"charges": "+1/−1", "eV": {"HSE06": 0.73, "HISS": 0.97, "TASK": 0.67, "r²SCAN": 0.48}, "against In₀.₅Ga₀.₅As": {"over the conduction edge": ["HSE06", "HISS", "r²SCAN"], "in the gap": ["TASK"]}, "in_HSE06": {"both_charges_can_be_the_lowest": true, "mass_weighted_distortion_angstrom_root_u": 12.3, "note": "The two charges differ in their bonds, so the distortion and any relaxation energy include that rebonding, which may have a barrier.", "from the edges of In₀.₅Ga₀.₅As, eV": {"over_valence": 0.73, "under_conduction": -0.21}, "from the edges of InP, eV": {"over_valence": 1.19, "under_conduction": 0.13}, "eV in a cell of twice the area": 0.84}}, {"charges": "0/−1", "eV": {"HSE06": 0.67, "HISS": 0.94, "TASK": 0.66, "r²SCAN": 0.44}, "against In₀.₅Ga₀.₅As": {"over the conduction edge": ["HSE06", "HISS", "r²SCAN"], "in the gap": ["TASK"]}, "in_HSE06": {"both_charges_can_be_the_lowest": false, "note": "The two charges differ in their bonds, so the distortion and any relaxation energy include that rebonding, which may have a barrier.", "from the edges of In₀.₅Ga₀.₅As, eV": {"over_valence": 0.67, "under_conduction": -0.16}, "from the edges of InP, eV": {"over_valence": 1.14, "under_conduction": 0.18}, "at the fixed atoms of charge 0": {"vertical_level_eV": 1.08, "relaxation_energy_eV": 0.41}, "at the fixed atoms of charge −1": {"vertical_level_eV": 0.4, "relaxation_energy_eV": 0.28}, "eV in a cell of twice the area": 0.82}}, {"charges": "−1/−2", "eV": {"HSE06": 1.18, "HISS": 1.44, "TASK": 1.13, "r²SCAN": 0.88}, "against In₀.₅Ga₀.₅As": {"over the conduction edge": ["HSE06", "HISS", "TASK", "r²SCAN"]}, "in_HSE06": {"both_charges_can_be_the_lowest": false, "note": "The two charges differ in their bonds, so the distortion and any relaxation energy include that rebonding, which may have a barrier.", "from the edges of In₀.₅Ga₀.₅As, eV": {"over_valence": 1.18, "under_conduction": -0.66}, "from the edges of InP, eV": {"over_valence": 1.64, "under_conduction": -0.32}, "at the fixed atoms of charge −2": {"vertical_level_eV": 0.65, "relaxation_energy_eV": 0.53}, "eV in a cell of twice the area": 1.01}}, {"charges": "−1/−3", "eV": {"HSE06": 1.06, "HISS": 1.27, "TASK": 1.02, "r²SCAN": 0.8}, "against In₀.₅Ga₀.₅As": {"over the conduction edge": ["HSE06", "HISS", "TASK", "r²SCAN"]}, "in_HSE06": {"both_charges_can_be_the_lowest": true, "mass_weighted_distortion_angstrom_root_u": 12.7, "note": "The two charges differ in their bonds, so the distortion and any relaxation energy include that rebonding, which may have a barrier.", "from the edges of In₀.₅Ga₀.₅As, eV": {"over_valence": 1.06, "under_conduction": -0.54}, "from the edges of InP, eV": {"over_valence": 1.52, "under_conduction": -0.2}, "eV in a cell of twice the area": 1.02}}, {"charges": "−2/−3", "eV": {"HSE06": 0.94, "HISS": 1.1, "TASK": 0.9, "r²SCAN": 0.72}, "against In₀.₅Ga₀.₅As": {"over the conduction edge": ["HSE06", "HISS", "TASK", "r²SCAN"]}, "in_HSE06": {"both_charges_can_be_the_lowest": false, "note": "The two charges differ in their bonds, so the distortion and any relaxation energy include that rebonding, which may have a barrier.", "from the edges of In₀.₅Ga₀.₅As, eV": {"over_valence": 0.94, "under_conduction": -0.43}, "from the edges of InP, eV": {"over_valence": 1.41, "under_conduction": -0.08}, "at the fixed atoms of charge −2": {"vertical_level_eV": 1.21, "relaxation_energy_eV": 0.27}, "at the fixed atoms of charge −3": {"vertical_level_eV": 0.71, "relaxation_energy_eV": 0.23}, "eV in a cell of twice the area": 1.04}}], "U = E(q+1) + E(q−1) − 2E(q), in eV, by q": {"+2": {"HSE06": -0.59, "HISS": -0.58, "TASK": -0.54}, "+1": {"HSE06": 1.32, "HISS": 1.35, "TASK": 1.45}, "0": {"HSE06": -0.11, "HISS": -0.06, "TASK": -0.03, "r²SCAN": -0.07}, "−1": {"HSE06": 0.5, "HISS": 0.5, "TASK": 0.47, "r²SCAN": 0.43}, "−2": {"HSE06": -0.24, "HISS": -0.34, "TASK": -0.23, "r²SCAN": -0.16}}, "charge_states": [{"charge": "+3", "formation_energy_eV": {"HSE06": 2.63, "HISS": 2.51, "r²SCAN": 3.29}, "in_HSE06": {"net_spin_moment_mu_B": 0, "atoms": [{"atom": "Ga80", "bonds_angstrom": {"As72": 2.404, "As68": 2.412, "As84": 2.42}, "bond_angles_degrees": [117.6, 119.0, 120.6], "iao_charge": 0.24, "iao_charge_in_the_clean_stack": 0.1}, {"atom": "Ga95", "bonds_angstrom": {"As103": 2.39, "As100": 2.401, "As83": 2.414}, "bond_angles_degrees": [116.2, 120.1, 120.6], "iao_charge": 0.23, "iao_charge_in_the_clean_stack": 0.11}, {"atom": "In73", "bonds_angstrom": {"As66": 2.564, "As71": 2.567, "As81": 2.57}, "bond_angles_degrees": [116.0, 118.1, 120.1], "iao_charge": 0.38, "iao_charge_in_the_clean_stack": 0.24}, {"atom": "In90", "bonds_angstrom": {"As98": 2.562, "As104": 2.57, "As82": 2.576}, "bond_angles_degrees": [116.2, 117.4, 122.2], "iao_charge": 0.38, "iao_charge_in_the_clean_stack": 0.25}], "distances_across_the_defect_angstrom": {"In73–In90": 5.01, "Ga95–In73": 5.07, "Ga80–In73": 5.09, "Ga95–In90": 5.11, "Ga80–In90": 5.14, "Ga80–Ga95": 5.23}, "largest_move_of_a_host_atom_angstrom": {"within 5 Å": 0.64, "beyond": 0.13}, "localised_orbitals": [{"eV": 0.56, "spin": "both", "filling": 0.0, "share_on_the_near_atoms": 0.69, "largest_shares": {"In90": 0.17, "In73": 0.14, "Ga95": 0.11, "Ga80": 0.09}}, {"eV": 1.27, "spin": "both", "filling": 0.0, "share_on_the_near_atoms": 0.4, "largest_shares": {"Ga80": 0.13, "In73": 0.07, "In76": 0.03, "Ga64": 0.03}}, {"eV": 1.38, "spin": "both", "filling": 0.0, "share_on_the_near_atoms": 0.48, "largest_shares": {"In73": 0.11, "Ga80": 0.09, "Ga95": 0.07, "In90": 0.04}}], "included_correction_for_periodic_images_eV": 0.29, "near_atoms_angstrom": {"Ga80": [-1.66, -1.8, -1.86], "Ga95": [-1.67, 1.9, 1.84], "In73": [1.93, 1.81, -1.73], "In90": [1.93, -1.72, 1.83], "As84": [-2.71, -2.89, 0.03], "As68": [-2.73, 0.06, -2.96], "As100": [-2.79, 0.11, 2.98], "As83": [-2.74, 3.03, -0.01], "As71": [-0.04, 2.95, -2.93], "As104": [0.01, -2.99, 2.96], "As103": [0.11, 2.97, 3.02], "As72": [0.05, -3.02, -3.03], "As98": [3.16, 0.21, 2.99], "As82": [3.22, -2.93, -0.04], "As66": [3.22, -0.02, -2.99], "As81": [3.25, 3.07, 0.07], "Ga96": [-1.35, -4.42, 1.44]}}, "change of HSE06's formation energy in a cell of twice the area, eV": 0.01}, {"charge": "+2", "formation_energy_eV": {"HSE06": 2.69, "HISS": 2.74}, "in_HSE06": {"net_spin_moment_mu_B": 1, "atoms": [{"atom": "Ga80", "bonds_angstrom": {"As72": 2.409, "As68": 2.414, "As84": 2.42}, "bond_angles_degrees": [117.4, 118.8, 119.6], "iao_charge": 0.23, "iao_charge_in_the_clean_stack": 0.1}, {"atom": "Ga95", "bonds_angstrom": {"As103": 2.394, "As100": 2.407, "As83": 2.416}, "bond_angles_degrees": [116.1, 119.2, 119.6], "iao_charge": 0.21, "iao_charge_in_the_clean_stack": 0.11}, {"atom": "In73", "bonds_angstrom": {"As66": 2.617, "As81": 2.62, "As71": 2.652}, "bond_angles_degrees": [108.0, 108.5, 109.0], "iao_charge": 0.21, "iao_charge_in_the_clean_stack": 0.24}, {"atom": "In90", "bonds_angstrom": {"As98": 2.599, "As82": 2.611, "As104": 2.641}, "bond_angles_degrees": [108.0, 111.6, 112.6], "iao_charge": 0.23, "iao_charge_in_the_clean_stack": 0.25}], "distances_across_the_defect_angstrom": {"In73–In90": 3.92, "Ga95–In73": 4.57, "Ga80–In73": 4.63, "Ga95–In90": 4.65, "Ga80–In90": 4.69, "Ga80–Ga95": 5.15}, "largest_move_of_a_host_atom_angstrom": {"within 5 Å": 0.57, "beyond": 0.12}, "hirshfeld_spins": {"In73": 0.26, "In90": 0.23, "As81": 0.04, "Ga95": 0.04}, "hyperfine_couplings_MHz": [{"atom": "In73", "isotope": "In-115", "isotropic": 522.7, "principal_values": [446.4, 449.6, 672.2]}, {"atom": "In90", "isotope": "In-115", "isotropic": 366.1, "principal_values": [298.3, 301.7, 498.2]}, {"atom": "As98", "isotope": "As-75", "isotropic": 10.0, "principal_values": [-5.9, -3.9, 39.8]}, {"atom": "As66", "isotope": "As-75", "isotropic": 8.3, "principal_values": [-6.7, -5.0, 36.6]}], "localised_orbitals": [{"eV": 0.15, "spin": "down", "filling": 0.0, "share_on_the_near_atoms": 0.74, "largest_shares": {"In73": 0.21, "In90": 0.2, "Ga95": 0.06, "As98": 0.04}}, {"eV": 0.96, "spin": "up", "filling": 0.0, "share_on_the_near_atoms": 0.57, "largest_shares": {"In73": 0.16, "In90": 0.11, "Ga80": 0.06, "As71": 0.04}}, {"eV": 1.13, "spin": "down", "filling": 0.0, "share_on_the_near_atoms": 0.44, "largest_shares": {"Ga80": 0.12, "In73": 0.1, "In76": 0.03, "In90": 0.03}}], "included_correction_for_periodic_images_eV": 0.13, "near_atoms_angstrom": {"In73": [1.67, 1.41, -1.34], "In90": [1.71, -1.35, 1.44], "Ga80": [-1.63, -1.79, -1.82], "Ga95": [-1.62, 1.88, 1.79], "As84": [-2.73, -2.9, 0.02], "As68": [-2.73, 0.05, -2.94], "As71": [0.02, 2.85, -2.83], "As104": [0.07, -2.88, 2.84], "As100": [-2.79, 0.13, 2.96], "As83": [-2.74, 3.04, -0.01], "As103": [0.11, 2.99, 3.02], "As72": [0.05, -3.03, -3.02], "As82": [3.2, -2.89, -0.04], "As98": [3.14, 0.21, 2.95], "As66": [3.18, -0.01, -2.93], "As81": [3.2, 3.03, 0.04], "Ga96": [-1.33, -4.38, 1.45]}}, "change of HSE06's formation energy in a cell of twice the area, eV": 0.02}, {"charge": "+1", "formation_energy_eV": {"HSE06": 2.15, "HISS": 2.39, "r²SCAN": 2.33}, "in_HSE06": {"net_spin_moment_mu_B": 0, "atoms": [{"atom": "Ga80", "bonds_angstrom": {"As72": 2.411, "As68": 2.415, "As84": 2.418}, "bond_angles_degrees": [117.4, 119.1, 119.2], "iao_charge": 0.23, "iao_charge_in_the_clean_stack": 0.1}, {"atom": "Ga95", "bonds_angstrom": {"As103": 2.396, "As100": 2.408, "As83": 2.415}, "bond_angles_degrees": [116.3, 118.4, 119.4], "iao_charge": 0.2, "iao_charge_in_the_clean_stack": 0.11}, {"atom": "In73", "bonds_angstrom": {"As66": 2.683, "As81": 2.683, "As71": 2.743, "In90": 3.056}, "bond_angles_degrees": [98.7, 98.8, 99.5, 100.8, 101.6, 148.9], "iao_charge": 0.12, "iao_charge_in_the_clean_stack": 0.24}, {"atom": "In90", "bonds_angstrom": {"As98": 2.663, "As82": 2.681, "As104": 2.744, "In73": 3.056}, "bond_angles_degrees": [96.8, 99.4, 100.7, 100.8, 101.9, 149.7], "iao_charge": 0.13, "iao_charge_in_the_clean_stack": 0.25}], "distances_across_the_defect_angstrom": {"In73–In90": 3.06, "Ga95–In73": 4.27, "Ga95–In90": 4.31, "Ga80–In73": 4.35, "Ga80–In90": 4.36, "Ga80–Ga95": 5.14}, "new_bonds_angstrom": {"In73–In90": 3.06}, "largest_move_of_a_host_atom_angstrom": {"within 5 Å": 0.59, "beyond": 0.2}, "localised_orbitals": [{"eV": 1.17, "spin": "both", "filling": 0.0, "share_on_the_near_atoms": 0.49, "largest_shares": {"Ga80": 0.13, "In73": 0.09, "In90": 0.07, "In76": 0.03}}, {"eV": 1.4, "spin": "both", "filling": 0.0, "share_on_the_near_atoms": 0.44, "largest_shares": {"Ga80": 0.11, "In73": 0.07, "In90": 0.07, "As71": 0.03}}, {"eV": 1.66, "spin": "both", "filling": 0.0, "share_on_the_near_atoms": 0.39, "largest_shares": {"Ga95": 0.11, "In90": 0.04, "In73": 0.03, "As83": 0.03}}], "included_correction_for_periodic_images_eV": 0.04, "near_atoms_angstrom": {"In90": [1.51, -1.03, 1.11], "In73": [1.5, 1.13, -1.05], "Ga80": [-1.63, -1.79, -1.82], "Ga95": [-1.61, 1.87, 1.78], "As71": [0.07, 2.77, -2.73], "As104": [0.14, -2.77, 2.73], "As84": [-2.74, -2.91, 0.02], "As68": [-2.73, 0.04, -2.92], "As100": [-2.79, 0.13, 2.95], "As83": [-2.74, 3.04, 0.0], "As82": [3.16, -2.83, 0.01], "As98": [3.1, 0.15, 2.89], "As103": [0.12, 3.0, 3.01], "As66": [3.15, 0.03, -2.86], "As72": [0.06, -3.03, -3.01], "As81": [3.15, 2.96, 0.0], "Ga96": [-1.29, -4.34, 1.45]}}, "change of HSE06's formation energy in a cell of twice the area, eV": 0.04}, {"charge": "0", "formation_energy_eV": {"HSE06": 2.94, "HISS": 3.39, "r²SCAN": 2.85}, "in_HSE06": {"net_spin_moment_mu_B": 1, "atoms": [{"atom": "Ga80", "bonds_angstrom": {"As72": 2.487, "As84": 2.49, "As68": 2.518}, "bond_angles_degrees": [107.8, 108.2, 108.3], "iao_charge": 0.0, "iao_charge_in_the_clean_stack": 0.1}, {"atom": "Ga95", "bonds_angstrom": {"As103": 2.401, "As100": 2.411, "As83": 2.412}, "bond_angles_degrees": [116.4, 118.7, 119.3], "iao_charge": 0.21, "iao_charge_in_the_clean_stack": 0.11}, {"atom": "In73", "bonds_angstrom": {"As66": 2.682, "As81": 2.684, "As71": 2.733, "In90": 3.018}, "bond_angles_degrees": [99.4, 99.6, 100.0, 100.2, 103.4, 146.5], "iao_charge": 0.13, "iao_charge_in_the_clean_stack": 0.24}, {"atom": "In90", "bonds_angstrom": {"As82": 2.69, "As98": 2.712, "As104": 2.765, "In73": 3.018}, "bond_angles_degrees": [96.1, 97.6, 98.4, 98.9, 102.0, 153.7], "iao_charge": 0.14, "iao_charge_in_the_clean_stack": 0.25}], "distances_across_the_defect_angstrom": {"In73–In90": 3.02, "Ga80–In90": 3.64, "Ga80–In73": 3.82, "Ga95–In90": 4.28, "Ga95–In73": 4.3, "Ga80–Ga95": 4.68}, "new_bonds_angstrom": {"In73–In90": 3.02}, "largest_move_of_a_host_atom_angstrom": {"within 5 Å": 0.68, "beyond": 0.21}, "hirshfeld_spins": {"Ga80": 0.33, "In73": 0.08, "As72": 0.06, "As84": 0.06}, "hyperfine_couplings_MHz": [{"atom": "Ga80", "isotope": "Ga-69", "isotropic": 1913.8, "principal_values": [1850.2, 1851.1, 2040.0]}, {"atom": "In73", "isotope": "In-115", "isotropic": 938.9, "principal_values": [917.5, 928.0, 971.3]}, {"atom": "As84", "isotope": "As-75", "isotropic": 182.3, "principal_values": [166.3, 172.1, 208.5]}, {"atom": "As72", "isotope": "As-75", "isotropic": 139.4, "principal_values": [121.9, 126.2, 170.1]}], "localised_orbitals": [{"eV": 0.39, "spin": "up", "filling": 1.0, "share_on_the_near_atoms": 0.63, "largest_shares": {"Ga80": 0.26, "In73": 0.07, "As84": 0.06, "As68": 0.05}}, {"eV": 1.12, "spin": "down", "filling": 0.0, "share_on_the_near_atoms": 0.55, "largest_shares": {"Ga80": 0.21, "In73": 0.08, "In90": 0.05, "As84": 0.04}}, {"eV": 1.42, "spin": "up", "filling": 0.0, "share_on_the_near_atoms": 0.48, "largest_shares": {"In90": 0.11, "In73": 0.1, "Ga95": 0.05, "As104": 0.04}}, {"eV": 1.49, "spin": "down", "filling": 0.0, "share_on_the_near_atoms": 0.45, "largest_shares": {"In90": 0.08, "In73": 0.08, "Ga80": 0.06, "Ga95": 0.05}}], "included_correction_for_periodic_images_eV": 0.0, "near_atoms_angstrom": {"In90": [1.42, -1.03, 1.01], "In73": [1.51, 1.15, -1.08], "Ga80": [-1.22, -1.49, -1.44], "Ga95": [-1.63, 1.88, 1.77], "As104": [0.13, -2.78, 2.71], "As71": [0.07, 2.78, -2.73], "As68": [-2.67, 0.0, -2.86], "As84": [-2.71, -2.89, -0.01], "As100": [-2.81, 0.13, 2.94], "As83": [-2.76, 3.04, -0.01], "As98": [3.05, 0.12, 2.85], "As72": [0.03, -3.01, -2.96], "As82": [3.14, -2.83, 0.0], "As103": [0.11, 3.0, 3.0], "As66": [3.15, 0.03, -2.87], "As81": [3.16, 2.97, -0.01], "Ga96": [-1.34, -4.32, 1.45]}}, "change of HSE06's formation energy in a cell of twice the area, eV": 0.13, "higher_forms_without_the_electronic_search": {"r²SCAN": [{"eV_higher": 0.17, "net_spin_moment_mu_B": 1, "new_bonds_angstrom": {"In73–In90": 3.01}}]}}, {"charge": "−1", "formation_energy_eV": {"HSE06": 3.61, "HISS": 4.33, "r²SCAN": 3.29}, "in_HSE06": {"net_spin_moment_mu_B": 0, "atoms": [{"atom": "Ga80", "bonds_angstrom": {"As84": 2.483, "As72": 2.522, "As68": 2.628, "In90": 2.84}, "bond_angles_degrees": [99.6, 102.9, 103.1, 107.5, 109.0, 133.1], "iao_charge": -0.05, "iao_charge_in_the_clean_stack": 0.1}, {"atom": "Ga95", "bonds_angstrom": {"As103": 2.401, "As83": 2.414, "As100": 2.42}, "bond_angles_degrees": [116.4, 118.4, 119.8], "iao_charge": 0.21, "iao_charge_in_the_clean_stack": 0.11}, {"atom": "In73", "bonds_angstrom": {"As81": 2.635, "As66": 2.709, "As71": 2.728, "In90": 2.935}, "bond_angles_degrees": [97.1, 98.8, 102.0, 102.8, 114.7, 134.8], "iao_charge": 0.09, "iao_charge_in_the_clean_stack": 0.24}, {"atom": "In90", "bonds_angstrom": {"As82": 2.747, "Ga80": 2.84, "As104": 2.853, "In73": 2.935, "As98": 2.994}, "iao_charge": 0.09, "iao_charge_in_the_clean_stack": 0.25}], "distances_across_the_defect_angstrom": {"Ga80–In90": 2.84, "In73–In90": 2.93, "Ga80–In73": 3.93, "Ga95–In90": 4.14, "Ga95–In73": 4.31, "Ga80–Ga95": 4.61}, "new_bonds_angstrom": {"In73–In90": 2.93, "Ga80–In90": 2.84}, "largest_move_of_a_host_atom_angstrom": {"within 5 Å": 1.13, "beyond": 0.23}, "localised_orbitals": [{"eV": 0.42, "spin": "both", "filling": 1.0, "share_on_the_near_atoms": 0.64, "largest_shares": {"Ga80": 0.15, "In73": 0.14, "In90": 0.09, "As84": 0.05}}, {"eV": 1.94, "spin": "both", "filling": 0.0, "share_on_the_near_atoms": 0.35, "largest_shares": {"Ga95": 0.12, "In90": 0.04, "Ga80": 0.03, "In73": 0.02}}], "included_correction_for_periodic_images_eV": 0.0, "near_atoms_angstrom": {"In90": [1.05, -1.06, 0.62], "Ga80": [-1.07, -1.59, -1.19], "In73": [1.58, 1.3, -1.05], "Ga95": [-1.62, 1.9, 1.77], "As68": [-2.55, -0.06, -2.74], "As104": [0.12, -2.78, 2.7], "As71": [0.09, 2.83, -2.74], "As98": [2.91, 0.01, 2.71], "As84": [-2.76, -2.95, 0.02], "As100": [-2.81, 0.13, 2.93], "As83": [-2.76, 3.06, -0.01], "As82": [3.08, -2.79, -0.01], "As72": [0.03, -3.03, -2.95], "As103": [0.12, 3.0, 3.0], "As66": [3.16, 0.07, -2.87], "As81": [3.24, 3.05, 0.02], "Ga96": [-1.37, -4.34, 1.49]}}, "change of HSE06's formation energy in a cell of twice the area, eV": 0.27, "higher_forms_without_the_electronic_search": {"HSE06": [{"eV_higher": 0.11, "net_spin_moment_mu_B": 0, "new_bonds_angstrom": {"In73–Ga95": 3.05, "Ga80–In90": 2.92}}], "r²SCAN": [{"eV_higher": 0.09, "net_spin_moment_mu_B": 0, "new_bonds_angstrom": {"Ga80–In90": 2.91}}, {"eV_higher": 0.18, "net_spin_moment_mu_B": 0, "new_bonds_angstrom": {"In73–Ga80": 2.81, "In73–In90": 2.95}, "broken_bonds_angstrom": {"In73–As81": 3.14}}, {"eV_higher": 0.32, "net_spin_moment_mu_B": 0, "new_bonds_angstrom": {"In73–In90": 3.01}}]}}, {"charge": "−2", "formation_energy_eV": {"HSE06": 4.78, "HISS": 5.76, "r²SCAN": 4.17}, "in_HSE06": {"net_spin_moment_mu_B": 1, "atoms": [{"atom": "Ga80", "bonds_angstrom": {"As84": 2.487, "As72": 2.505, "As68": 2.597, "In90": 2.752}, "bond_angles_degrees": [102.8, 103.2, 104.2, 109.3, 111.0, 125.6], "iao_charge": -0.05, "iao_charge_in_the_clean_stack": 0.1}, {"atom": "Ga95", "bonds_angstrom": {"As103": 2.465, "As100": 2.502, "As83": 2.545, "In90": 2.99}, "bond_angles_degrees": [99.9, 104.8, 106.2, 108.3, 108.7, 127.6], "iao_charge": 0.01, "iao_charge_in_the_clean_stack": 0.11}, {"atom": "In73", "bonds_angstrom": {"As81": 2.625, "As66": 2.685, "As71": 2.696, "In90": 2.936}, "bond_angles_degrees": [102.6, 103.8, 104.2, 105.7, 112.6, 125.5], "iao_charge": 0.14, "iao_charge_in_the_clean_stack": 0.24}, {"atom": "In90", "bonds_angstrom": {"Ga80": 2.752, "As104": 2.897, "In73": 2.936, "Ga95": 2.99}, "bond_angles_degrees": [81.5, 89.9, 92.7, 99.3, 101.4, 170.2], "iao_charge": 0.06, "iao_charge_in_the_clean_stack": 0.25}, {"atom": "As82", "bonds_angstrom": {"Ga78": 2.462, "Ga94": 2.515, "In74": 2.617}, "bond_angles_degrees": [100.3, 105.5, 105.8], "iao_charge": -0.18, "iao_charge_in_the_clean_stack": -0.17}, {"atom": "As98", "bonds_angstrom": {"Ga93": 2.469, "In105": 2.607, "In110": 2.634}, "bond_angles_degrees": [97.8, 103.2, 106.6], "iao_charge": -0.24, "iao_charge_in_the_clean_stack": -0.22}], "distances_across_the_defect_angstrom": {"Ga80–In90": 2.75, "In73–In90": 2.94, "Ga95–In90": 2.99, "Ga95–In73": 3.87, "Ga80–In73": 4.02, "Ga80–Ga95": 4.16}, "new_bonds_angstrom": {"In73–In90": 2.94, "Ga80–In90": 2.75, "In90–Ga95": 2.99}, "broken_bonds_angstrom": {"As82–In90": 3.11, "In90–As98": 3.12}, "largest_move_of_a_host_atom_angstrom": {"within 5 Å": 1.47, "beyond": 0.26}, "hirshfeld_spins": {"Ga95": 0.18, "In73": 0.14, "In90": 0.13, "As100": 0.06}, "hyperfine_couplings_MHz": [{"atom": "In73", "isotope": "In-115", "isotropic": 1485.6, "principal_values": [1436.5, 1445.7, 1574.7]}, {"atom": "Ga95", "isotope": "Ga-69", "isotropic": 892.1, "principal_values": [845.6, 849.3, 981.5]}, {"atom": "In90", "isotope": "In-115", "isotropic": -267.9, "principal_values": [-324.2, -313.4, -166.0]}, {"atom": "As100", "isotope": "As-75", "isotropic": 152.2, "principal_values": [133.8, 137.0, 185.9]}], "localised_orbitals": [{"eV": 0.42, "spin": "up", "filling": 1.0, "share_on_the_near_atoms": 0.63, "largest_shares": {"Ga80": 0.15, "In90": 0.09, "In73": 0.06, "As98": 0.06}}, {"eV": 0.51, "spin": "down", "filling": 1.0, "share_on_the_near_atoms": 0.64, "largest_shares": {"Ga80": 0.16, "In90": 0.1, "In73": 0.08, "As98": 0.06}}, {"eV": 0.67, "spin": "up", "filling": 1.0, "share_on_the_near_atoms": 0.65, "largest_shares": {"Ga95": 0.13, "In73": 0.12, "In90": 0.1, "As66": 0.05}}, {"eV": 1.25, "spin": "down", "filling": 0.0, "share_on_the_near_atoms": 0.63, "largest_shares": {"Ga95": 0.15, "In73": 0.12, "In90": 0.11, "As100": 0.05}}], "included_correction_for_periodic_images_eV": 0.07, "near_atoms_angstrom": {"In90": [0.64, -0.74, 0.66], "Ga80": [-1.12, -1.59, -1.28], "In73": [1.61, 1.36, -1.15], "Ga95": [-1.17, 1.47, 1.54], "As68": [-2.58, -0.05, -2.77], "As104": [0.12, -2.75, 2.68], "As98": [2.89, 0.0, 2.7], "As83": [-2.63, 2.95, 0.07], "As71": [0.07, 2.85, -2.78], "As82": [3.0, -2.69, 0.1], "As84": [-2.76, -2.95, 0.0], "As100": [-2.78, 0.17, 2.94], "As103": [0.09, 2.99, 3.02], "As72": [0.04, -3.06, -2.95], "As66": [3.19, 0.04, -2.88], "As81": [3.23, 3.05, 0.04], "Ga96": [-1.36, -4.34, 1.48], "In74": [1.68, -4.38, -1.38], "Ga93": [4.47, 1.47, 1.51], "Ga78": [4.52, -1.5, -1.44], "In105": [1.67, 1.49, 4.46], "Ga94": [4.46, -4.27, 1.4], "In110": [4.43, -1.33, 4.36]}}, "change of HSE06's formation energy in a cell of twice the area, eV": 0.11, "higher_forms_without_the_electronic_search": {"r²SCAN": [{"eV_higher": 0.14, "net_spin_moment_mu_B": 1, "new_bonds_angstrom": {"In73–Ga80": 2.73, "In73–In90": 2.97, "In73–Ga95": 2.82}, "broken_bonds_angstrom": {"As66–In73": 3.16, "In73–As81": 3.34}}, {"eV_higher": 0.41, "net_spin_moment_mu_B": 1, "new_bonds_angstrom": {"In73–Ga95": 2.62, "Ga80–Ga95": 2.43, "In90–Ga95": 2.71}, "broken_bonds_angstrom": {"As83–Ga95": 3.88, "Ga95–As100": 3.8, "Ga95–As103": 4.0}}]}}, {"charge": "−3", "formation_energy_eV": {"HSE06": 5.73, "HISS": 6.86, "r²SCAN": 4.89}, "in_HSE06": {"net_spin_moment_mu_B": 0, "atoms": [{"atom": "Ga80", "bonds_angstrom": {"As84": 2.494, "As72": 2.504, "As68": 2.577, "In90": 2.678}, "bond_angles_degrees": [102.2, 104.9, 105.5, 109.4, 116.1, 118.1], "iao_charge": -0.04, "iao_charge_in_the_clean_stack": 0.1}, {"atom": "Ga95", "bonds_angstrom": {"As103": 2.478, "As100": 2.48, "As83": 2.566, "In90": 2.659}, "bond_angles_degrees": [103.6, 105.8, 106.1, 110.2, 111.0, 120.0], "iao_charge": -0.04, "iao_charge_in_the_clean_stack": 0.11}, {"atom": "In73", "bonds_angstrom": {"As81": 2.639, "As66": 2.657, "As71": 2.728, "In90": 2.802}, "bond_angles_degrees": [102.6, 103.8, 105.3, 113.2, 114.1, 116.4], "iao_charge": 0.1, "iao_charge_in_the_clean_stack": 0.24}, {"atom": "In90", "bonds_angstrom": {"Ga95": 2.659, "Ga80": 2.678, "In73": 2.802}, "bond_angles_degrees": [94.0, 96.5, 103.9], "iao_charge": 0.0, "iao_charge_in_the_clean_stack": 0.25}, {"atom": "As82", "bonds_angstrom": {"Ga78": 2.458, "Ga94": 2.475, "In74": 2.61}, "bond_angles_degrees": [99.1, 104.1, 105.4], "iao_charge": -0.21, "iao_charge_in_the_clean_stack": -0.17}, {"atom": "As98", "bonds_angstrom": {"Ga93": 2.473, "In105": 2.609, "In110": 2.63}, "bond_angles_degrees": [97.5, 102.4, 105.8], "iao_charge": -0.23, "iao_charge_in_the_clean_stack": -0.22}, {"atom": "As104", "bonds_angstrom": {"Ga96": 2.478, "In112": 2.626, "In106": 2.652}, "bond_angles_degrees": [97.7, 103.8, 105.9], "iao_charge": -0.23, "iao_charge_in_the_clean_stack": -0.22}], "distances_across_the_defect_angstrom": {"Ga95–In90": 2.66, "Ga80–In90": 2.68, "In73–In90": 2.8, "Ga80–In73": 4.01, "Ga95–In73": 4.08, "Ga80–Ga95": 4.2}, "new_bonds_angstrom": {"In73–In90": 2.8, "Ga80–In90": 2.68, "In90–Ga95": 2.66}, "broken_bonds_angstrom": {"As82–In90": 3.53, "In90–As98": 3.29, "In90–As104": 3.06}, "largest_move_of_a_host_atom_angstrom": {"within 5 Å": 1.86, "beyond": 0.3}, "localised_orbitals": [{"eV": 0.58, "spin": "both", "filling": 1.0, "share_on_the_near_atoms": 0.63, "largest_shares": {"Ga80": 0.15, "In90": 0.11, "As98": 0.06, "Ga95": 0.05}}, {"eV": 0.76, "spin": "both", "filling": 1.0, "share_on_the_near_atoms": 0.66, "largest_shares": {"In73": 0.15, "In90": 0.13, "Ga95": 0.08, "As66": 0.05}}], "included_correction_for_periodic_images_eV": 0.17, "near_atoms_angstrom": {"In90": [0.35, -0.44, 0.58], "Ga80": [-1.15, -1.58, -1.32], "In73": [1.68, 1.26, -1.2], "Ga95": [-1.24, 1.4, 1.64], "As104": [0.15, -2.7, 2.64], "As68": [-2.6, -0.04, -2.8], "As98": [2.85, 0.0, 2.67], "As83": [-2.62, 2.93, 0.11], "As71": [0.11, 2.83, -2.78], "As84": [-2.76, -2.94, 0.01], "As82": [3.04, -2.69, 0.15], "As100": [-2.88, 0.17, 3.03], "As72": [0.06, -3.06, -2.94], "As103": [0.05, 2.99, 3.04], "As66": [3.27, 0.01, -2.92], "As81": [3.23, 3.03, 0.01], "Ga96": [-1.33, -4.31, 1.49], "In112": [-1.35, -1.46, 4.4], "In74": [1.71, -4.37, -1.34], "Ga93": [4.46, 1.47, 1.51], "In105": [1.66, 1.5, 4.44], "Ga78": [4.54, -1.55, -1.43], "In106": [1.52, -4.2, 4.35], "In110": [4.4, -1.33, 4.34], "Ga94": [4.48, -4.3, 1.36]}}, "change of HSE06's formation energy in a cell of twice the area, eV": 0.2, "higher_forms_without_the_electronic_search": {"r²SCAN": [{"eV_higher": 0.21, "net_spin_moment_mu_B": 0, "new_bonds_angstrom": {"In73–Ga95": 2.56, "Ga80–Ga95": 2.41, "In90–Ga95": 2.56}, "broken_bonds_angstrom": {"As83–Ga95": 4.0, "Ga95–As100": 3.89, "Ga95–As103": 4.04}}]}}], "charges_tried_and_not_held": {"r²SCAN": {"+2": "a hole lay in the stack's own filled states, wholly or in part", "−4": "an electron lay in the stack's own empty states, wholly or in part"}}, "agreement_of_the_functionals": {"formation_energies_of_one_sign": "7 of 7"}, "run_times": ["r²SCAN relaxation in our DFT code, 32 runs (191 to 192 atoms): 85 to 910 s each on 16 vCPUs (AMD EPYC, Intel Xeon, Intel Xeon 6975P-C).", "search of the defect's forms with the learned potential PET-MAD, 2 runs (191 atoms): 231 to 236 s each on 16 vCPUs (AMD EPYC).", "r²SCAN single point with a search for lower states in our DFT code, 7 runs (191 to 192 atoms): 127 to 1,229 s each on 32 vCPUs (AMD EPYC, Intel Xeon).", "r²SCAN rough single points on the proposed forms in our DFT code, 3 runs (191 atoms): 200 to 550 s each on 16 vCPUs (AMD EPYC, Intel Xeon).", "r²SCAN relaxation in our DFT code, 25 runs (191 atoms): 258 to 1,446 s each on 32 vCPUs (AMD EPYC, AMD EPYC 9755, Intel Xeon).", "r²SCAN relaxation in our DFT code, 3 runs (191 to 192 atoms): 13 to 39 s each on one H100.", "relaxations with a learned potential, and not DFT, 12 runs (191 atoms): 4 to 13 s each on one shared H100.", "HSE06 relaxation in our DFT code, 12 runs (191 to 192 atoms): 293 to 1,569 s each on 32 vCPUs (AMD EPYC, Intel Xeon).", "HSE06 single point with a search for lower states in our DFT code (192 atoms): 58 s on one H200.", "HSE06 single point with a search for lower states in our DFT code, 16 runs (191 atoms): 57 to 76 s each on one H100.", "HISS single point with a search for lower states in our DFT code, 8 runs (191 to 192 atoms): 75 to 103 s each on one H100.", "TASK single point with a search for lower states in our DFT code, 7 runs (191 atoms): 16 to 32 s each on one H100.", "TASK single point with a search for lower states in our DFT code (192 atoms): 143 s on 32 vCPUs (AMD EPYC).", "HSE06 relaxation in our DFT code, 8 runs (383 to 384 atoms): 62 to 231 s each on one H100."]}